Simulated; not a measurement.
{"formula": "Sr3Pd4Ga2", "space_group": "C2/m", "property": "orbital make-up of the electronic states", "method": {"name": "r²SCAN, with Löwdin's projections of the states", "program": "our DFT code", "known_error": "In our tests on 61 crystals, our DFT code and VASP agreed within 0.05 eV on a centre and 1 point on a share nine times in ten, but another choice of orbitals often changes a share by 10 to 60% of itself, and typically moves a centre by 0.1 eV, or by 0.3 for an early metal's d and 0.7 for a metal's p."}, "notes": ["Our DFT code projects the states on free atoms' orbitals, made orthogonal by Löwdin's method, and our own script averages over energy, so counts and shares are approximate.", "A shell's centre is the mean energy of the middle 80% of its filled states, over all its element's atoms, and its marks are the means around their 10% and 90% points. Its count includes its share of the bonds, so a formally empty shell has one too.", "Energies are from the Fermi level, and states are counted down to −12 eV, or −17 for Ga 4s and Ga 4p. A shell may have gaps between its marks, so its centre is a mean and needn't be a level. Weight in a distant band can pull a mark far out, and the centre too.", "Densities of states are of both spins, and are converged to about 5%, except beside narrow peaks and in dips. Those at the Fermi level are averaged over about 0.1 eV, so beside a steep edge they take in its tail.", "The rest of the states lies in shells that aren't named, such as most elements' outer s, or in no orbital, as between the atoms. Most metals' empty p shells aren't projected on, so their neighbours' counts and shares take in part of that weight.", "The empty d shell of Sr is projected on for the shares, and not for the counts.", "The d shell of Sr is wide enough to take in part of the neighbours' states, so its weight at the Fermi level can be too high."], "values": {"filled_shells": {"Pd 4d": {"electrons_per_atom": 9.5, "centre_eV": -3.08, "lower_mark_eV": -4.3, "upper_mark_eV": -2.0}, "Ga 4s": {"electrons_per_atom": 1.4, "centre_eV": -6.42, "lower_mark_eV": -7.8, "upper_mark_eV": -1.5}, "Ga 4p": {"electrons_per_atom": 2.5, "centre_eV": -2.5, "lower_mark_eV": -4.6, "upper_mark_eV": -0.3}}, "states_at_the_fermi_level_per_eV_per_atom": 0.47, "mean_states_per_eV_per_atom_in_ranges_from_the_fermi_level": {"−1.5 to 0 eV": 0.38, "−0.3 to 0 eV": 0.39, "0 to 0.3 eV": 0.46, "0 to 1.5 eV": 0.52}, "shares_at_the_fermi_level_percent": {"Ga 4p": 34, "Sr 4d": 26, "Pd 4d": 19, "Ga 4s": 3, "the rest": 18}, "states_at_the_fermi_level_per_eV_per_atom_of_its_element": {"Sr 4d": 0.37, "Pd 4d": 0.2, "Ga 4s": 0.067, "Ga 4p": 0.71}}, "structure": {"cell": {"a": 11.074, "b": 4.355, "c": 8.84, "beta": 101.11}, "sites": [["Sr", "2a", 0, 0, 0], ["Sr", "4i", 0.3796, 0, 0.6163], ["Pd", "4i", 0.0931, 0, 0.6435], ["Pd", "4i", 0.2689, 0, 0.9132], ["Ga", "4i", 0.3169, 0, 0.2136]], "relaxed_in": "r²SCAN", "starting_structure": "a calculated one from the Alexandria database"}, "ground_state": {"method": "r²SCAN", "program": "our DFT code", "energy_above_hull_meV_per_atom": 11, "magnetic_order": "none"}, "notes_on_the_results": {"notes": ["Within 1.5 eV of the Fermi level the density of states, per eV and atom and averaged over about 0.1 eV, is highest (0.73) at the upper end of that range. Within 1.5 eV of the Fermi level it is lowest (0.34) at −0.25 eV."]}, "run_times": {"this_property": ["Our DFT code, r²SCAN single point with density of states, 2 runs (9 atoms, 324 k-points, 2,048-point k-mesh for the density of states): 35 to 48 s each on 16 vCPUs (AMD EPYC).", "Of these, the runs added for the analysis of the shells (methods run: r²SCAN) used 13 vCPU-minutes.", "Of these, the runs added for the analysis of the Fermi level (methods run: r²SCAN) used 9.3 vCPU-minutes.", "A calculation may also rest on runs that weren't added for it."]}}